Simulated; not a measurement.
{"formula": "K3BiSe3", "space_group": "P2_13", "property": "refractive index and optical absorption", "method": {"name": "r²SCAN with spin–orbit coupling, by independent particles, with the shift that would give HSE06's gap without the coupling, and without excitons, local fields or phonons", "program": "dft", "known_error": "In our tests it missed 15 measured gaps of compounds of Tl, Pb or Bi by 0.4 eV on average, mostly too low, and eight refractive indices were 4% too high."}, "notes": ["Each transition is smeared by 0.1 eV, which limits how well an onset is placed.", "The remaining notes are on the crystal's structure and ground state.", "Without spin–orbit coupling, the gap in r²SCAN+rVV10 of a compound of Pb, Bi or Po can be far wider than the real one, as it is in PbTe and Bi₂Te₃.", "With spin–orbit coupling a gap in r²SCAN+rVV10 is usually too narrow, so it needn't be nearer the real one than the gap without."], "caution": "Some of these results are doubtful; see the notes after them.", "structure": {"cell": {"a": 9.685}, "sites": [["K", "4a", 0.0715, 0.0715, 0.0715], ["K", "4a", 0.3155, 0.3155, 0.3155], ["K", "4a", 0.8243, 0.8243, 0.8243], ["Bi", "4a", 0.538, 0.538, 0.538], ["Se", "12b", 0.0006, 0.2253, 0.3859]], "relaxed_in": "r²SCAN+rVV10", "starting_structure": "a measured one from the Crystallography Open Database"}, "values": {"refractive_index_at_long_wavelengths": 2.26, "electronic_permittivity": 5.12, "refractive_index_at_589_nm": 2.56, "abbe_number": null, "onset_of_direct_absorption_at_1_per_μm_eV": 2.51, "onset_above_band_gap_eV": 0.03, "onset_of_direct_absorption_at_10_per_μm_eV": 2.58, "direct_absorption_at_589_nm_per_μm": 0, "efficiency_of_an_ideal_solar_cell_0.5_μm_thick_by_direct_absorption_percent": 12.1}, "ground_state": {"method": "r²SCAN+rVV10", "program": "dft", "energy_above_hull_meV_per_atom": 0, "magnetic_order": "none"}, "notes_on_the_results": {"notes": ["Every transition is moved up by 0.44 eV, which without the coupling would make the least direct gap 2.88 eV, as in HSE06. The coupling narrows r²SCAN's least direct gap by 0.37 eV, to 2.07 eV, which the shift makes 2.51 eV. It narrows r²SCAN's band gap by 0.39 eV, and the same change turns the 2.87 eV in HSE06 into 2.48 eV.", "Up to 10 eV, the mean ε₂, smoothed by 0.1 eV, has peaks of 4.3 at 2.8 eV, 4.8 at 4.9 eV and 6.5 at 6.6 eV.", "The index rises by 0.6062 from 656 to 486 nm, for an Abbe number of 2.6, which doesn't count, since the crystal absorbs at or near those wavelengths.", "Sunlight (AM1.5G) offers 6.5 mA/cm² above the band gap of 2.48 eV, of which a film 500 nm thick on a mirror, with no reflection at its front, absorbs 6.1. With only the radiative loss of a perfect absorber with that gap, a film's efficiency would be 12.1%.", "Without the coupling, by the same functional and shift, absorption would reach 1 per μm at 2.88 eV, which is 0.01 eV above its band gap of 2.87 eV; the index at 589 nm would be 2.46; the Abbe number would be 5.8; a film's efficiency would be 6.0%.", "The remaining notes are on the crystal's structure and ground state.", "The ground state's band edges weren't searched for again with spin–orbit coupling, so its gap with that may be too wide."]}, "run_times": {"this_property": ["r²SCAN single point (28 atoms, 3×3×3 k-mesh): 22 s on 4 vCPUs (AMD EPYC 9R45).", "r²SCAN single point (28 atoms, 54 k-points): 47 s on 4 vCPUs (AMD EPYC).", "r²SCAN single point with band energies, 3 runs (28 atoms, 3×3×3 k-mesh): from 34 s (bands at 20 k-points) to 42 s (bands at 27 k-points) on 16 vCPUs (AMD EPYC), summing to 1.9 min.", "r²SCAN single point with band energies (28 atoms, 3×3×3 k-mesh, bands at 4 k-points): 30 s on 4 vCPUs (AMD EPYC).", "HSE06 single point with band energies (28 atoms, 3×3×3 k-mesh, bands at 6 k-points): 1.9 min on 32 vCPUs (AMD EPYC).", "r²SCAN+SOC single point with band energies (28 atoms, 3×3×3 k-mesh, with a search for the band edges over many further k-points): 57 s on 16 vCPUs (AMD EPYC).", "r²SCAN+SOC single point with independent-particle optics (28 atoms, 32 k-points, 864-point k-mesh for the optics, 672 bands): 23 min on 16 vCPUs (AMD EPYC).", "r²SCAN single point with independent-particle optics (28 atoms, 32 k-points, 864-point k-mesh for the optics, 336 bands): 3.9 min on 16 vCPUs (AMD EPYC).", "r²SCAN single point with independent-particle optics (28 atoms, 3×3×3 k-mesh, 336 bands, k·p interpolation between the k-points): 3.0 min on 4 vCPUs (Intel Xeon).", "Together these used 9.3 vCPU-hours."]}}